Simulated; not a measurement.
{"formula": "CaPdGaGe2", "space_group": "I-4m2", "property": "electric field gradients and quadrupole couplings", "method": {"name": "r²SCAN", "program": "our DFT code", "known_error": "In our tests on 74 crystals, 83 quadrupole couplings of various elements lay typically 10% from the measured ones, and within 25% four times in five, though small ones can be far off."}, "notes": ["The gradients are for atoms at rest. Vzz is the tensor's principal value of largest size. A coupling is the size of eQVzz/h, for the isotope's tabulated quadrupole moment Q (Stone, IAEA, INDC(NDS)-0833, 2021).", "The gradient at Pd is what is left of large parts that cancel. In our repeats of gradients over 0.3 × 10²¹ V/m² that passed our other checks, our DFT code's and VASP's sizes differed by over a quarter at 3 of 36 sites of Pd and 12 of 55 of Pt."], "caution": "Some of these results are doubtful; see the notes after them.", "structure": {"cell": {"a": 4.208, "c": 10.735}, "sites": [["Ca", "2a", 0, 0, 0], ["Pd", "2c", 0, 0.5, 0.25], ["Ga", "2d", 0, 0.5, 0.75], ["Ge", "4e", 0, 0, 0.385]], "relaxed_in": "r²SCAN", "starting_structure": "a calculated one from the Alexandria database"}, "values": {"sites": {"Ca": {"Vzz_1e21_V_per_m2": 0.24, "asymmetry": 0.0, "isotope": "43Ca", "quadrupole_coupling_size_MHz": 0.232, "highest_NQR_line_MHz": 0.05}, "Pd": {"Vzz_1e21_V_per_m2": -3.3, "asymmetry": 0.0, "isotope": "105Pd", "quadrupole_coupling_size_MHz": 52.7, "highest_NQR_line_MHz": 15.8}, "Ga": {"Vzz_1e21_V_per_m2": -3.77, "asymmetry": 0.0, "Vzz_axis": "along c", "isotope": "69Ga", "quadrupole_coupling_size_MHz": 15.6, "highest_NQR_line_MHz": 7.79}, "Ge": {"Vzz_1e21_V_per_m2": -5.87, "asymmetry": 0.66, "isotope": "73Ge", "quadrupole_coupling_size_MHz": 27.8, "highest_NQR_line_MHz": 4.47}}}, "ground_state": {"method": "r²SCAN", "program": "our DFT code", "energy_above_hull_meV_per_atom": 54, "magnetic_order": "none"}, "notes_on_the_results": {"notes": ["By Löwdin's projections, Ga's p orbital along the axis of Vzz holds 0.77 electrons, and the two across it 0.70 each on average. These counts move charge from anions to cations, so they compare only between sites with like neighbours, and to about 0.03 electron. In our tests an imbalance of under 0.2 electron followed the gradient poorly.", "At Ca, Pd and Ge, a coarser mesh of k-points may change the gradient by up to a quarter, or by 0.04 × 10²¹ V/m² where it is small."]}, "run_times": {"this_property": ["Our DFT code, r²SCAN single point with electric field gradients, 2 runs (5 atoms): 32 s (1,944 k-points) and 57 s (4,000 k-points) on 4 vCPUs (Intel Xeon).", "Our DFT code, r²SCAN single point (5 atoms, 864 k-points): 20 s on 4 vCPUs (Intel Xeon).", "Together these used 7.3 vCPU-minutes."]}}